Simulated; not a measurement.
{"formula": "ZrTi4Zn", "space_group": "P4/mmm", "property": "electric field gradients and quadrupole couplings", "method": {"name": "r²SCAN", "program": "dft", "known_error": "In our tests on 74 crystals, 83 quadrupole couplings of various elements lay typically 10% from the measured ones, and within 25% four times in five, though small ones can be far off."}, "notes": ["The gradients are for atoms at rest. Vzz is the tensor's principal value of largest size. A coupling is the size of eQVzz/h, for the isotope's tabulated quadrupole moment Q (Stone, IAEA, INDC(NDS)-0833, 2021). A site's number counts its element's sites in the structure's order."], "caution": "Some of these results are doubtful; see the notes after them.", "values": {"sites": {"Zr": {"Vzz_1e21_V_per_m2": -7.83, "asymmetry": 0.0, "isotope": "91Zr", "quadrupole_coupling_size_MHz": 33.3, "highest_NQR_line_MHz": 9.99}, "Ti1": {"Vzz_1e21_V_per_m2": 0.93, "asymmetry": 0.0, "isotope": "49Ti", "quadrupole_coupling_size_MHz": 5.55, "highest_NQR_line_MHz": 1.19}, "Ti2": {"Vzz_1e21_V_per_m2": 0.44, "asymmetry": 0.0, "isotope": "49Ti", "quadrupole_coupling_size_MHz": 2.64, "highest_NQR_line_MHz": 0.565}, "Zn": {"Vzz_1e21_V_per_m2": -1.73, "asymmetry": 0.0, "Vzz_axis": "along c", "isotope": "67Zn", "quadrupole_coupling_size_MHz": 5.09, "highest_NQR_line_MHz": 1.53}}}, "structure": {"cell": {"a": 2.987, "c": 11.901}, "sites": [["Zr", "1a", 0, 0, 0], ["Ti", "2g", 0, 0, 0.3515], ["Ti", "2h", 0.5, 0.5, 0.193], ["Zn", "1d", 0.5, 0.5, 0.5]], "relaxed_in": "r²SCAN", "starting_structure": "a calculated one from the Alexandria database"}, "ground_state": {"method": "r²SCAN", "program": "dft", "energy_above_hull_meV_per_atom": 68, "magnetic_order": "none"}, "notes_on_the_results": {"notes": ["At Zr, Ti1 and Ti2, a coarser mesh of k-points may change the gradient by up to a quarter, or by 0.04 × 10²¹ V/m² where it is small."]}, "run_times": {"this_property": ["r²SCAN single point with electric field gradients (6 atoms, 3,610 k-points): 11 s on 16 vCPUs (AMD EPYC).", "r²SCAN single point with electric field gradients (6 atoms, 1,734 k-points): 20 s on 4 vCPUs (AMD EPYC).", "Together these used 4.3 vCPU-minutes."]}}